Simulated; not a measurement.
{"formula": "V4O3F9", "space_group": "P1", "property": "refractive index and optical absorption", "method": {"name": "r²SCAN+U by independent particles, moved to HSE06's gap, without excitons, local fields, phonons or spin–orbit coupling", "program": "dft", "known_error": "We have no test on magnets, and in our tests on 54 other crystals with direct gaps over 1.2 eV, it missed the refractive index measured below the gap by 3% on average."}, "notes": ["In a magnet one shift for all transitions is crude, and those within an ion's own shell, which colour many such crystals, are missing.", "The onsets share the error of HSE06's gap. In our tests on seven magnetic oxides of Ti or V, HSE06's gap was 0.9 to 2.2 eV wider than the measured one.", "Coordinates of k are in the reciprocal axes of the conventional cell.", "The remaining notes are on the crystal's structure and ground state.", "In our tests on five chlorides and bromides, the gap in r²SCAN with a U was up to 1.5 eV too narrow. We have tested no fluoride, whose gap may be several eV too narrow.", "r²SCAN+U can choose the wrong magnetic order, or give one to a crystal that really has none."], "caution": "The crystal's structure or ground state is in some doubt; see the notes after the results.", "values": {"refractive_index_at_long_wavelengths": 1.93, "electronic_permittivity": 3.73, "refractive_index_at_589_nm": 2.11, "refractive_index_at_589_nm_by_polarisation": {"at 30° from c": 1.73, "at 39° from a": 2.03, "at 42° from b": 2.51}, "birefringence_at_long_wavelengths": 0.532, "birefringence_at_589_nm": 0.779, "abbe_number": null, "onset_of_direct_absorption_at_1_per_μm_eV": 2.68, "onset_above_band_gap_eV": 0.07, "onset_of_direct_absorption_at_10_per_μm_eV": 2.82, "direct_absorption_at_589_nm_per_μm": 0, "efficiency_of_an_ideal_solar_cell_0.5_μm_thick_by_direct_absorption_percent": 9.0}, "structure": {"cell": {"a": 5.107, "b": 5.287, "c": 9.003, "alpha": 73.33, "beta": 89.65, "gamma": 61.3}, "sites": [["V", "1a", 0, 0, 0], ["V", "1a", 0.226, 0.4855, 0.7505], ["V", "1a", 0.5338, 0.9786, 0.5052], ["V", "1a", 0.7694, 0.5162, 0.2477], ["O", "1a", 0.107, 0.2508, 0.8369], ["O", "1a", 0.8925, 0.7521, 0.5828], ["O", "1a", 0.8944, 0.7462, 0.165], ["F", "1a", 0.0208, 0.7642, 0.8701], ["F", "1a", 0.0831, 0.249, 0.4242], ["F", "1a", 0.3912, 0.7672, 0.6661], ["F", "1a", 0.4175, 0.7249, 0.0826], ["F", "1a", 0.4649, 0.2665, 0.6167], ["F", "1a", 0.5179, 0.7488, 0.3754], ["F", "1a", 0.5807, 0.2485, 0.3282], ["F", "1a", 0.5846, 0.276, 0.9142], ["F", "1a", 0.9801, 0.2295, 0.134]], "relaxed_in": "r²SCAN+U (U = 1 eV on V)", "starting_structure": "a calculated one from the Materials Project"}, "ground_state": {"method": "r²SCAN+U", "program": "dft", "energy_above_hull_meV_per_atom": 0, "magnetic_order": "ferromagnetic", "kind_of_order_is_decided_in_this_method": false}, "notes_on_the_results": {"notes": ["Every transition is moved up by 1.19 eV, which makes the least direct gap 2.64 eV, as in HSE06. The band gap in HSE06 is 2.61 eV, and without phonons nothing is absorbed between the two.", "The transition across r²SCAN+U's least direct gap, at the zone-boundary point k = (0, 0.5, 0.5), is forbidden or nearly so: its Kane energy 2|p|²/m is under 0.01 eV. No transition at that point up to 3.0 eV higher has a mean Kane energy of 1 eV.", "Some polarisation reaches 1 per μm at 2.67 eV, and at 2.82 eV all of them do, a spread of 0.16 eV. The first polarisation lies at 45° from b and the last at 31° from c, 89° apart.", "Up to 10 eV, the mean ε₂, smoothed by 0.1 eV, has peaks of 5.0 at 3.2 eV, 3.4 at 6.9 eV and 3.0 at 8.6 eV.", "The mean index rises by 0.2822 from 656 to 486 nm, for an Abbe number of 3.9, which doesn't count, since the crystal absorbs at or near those wavelengths.", "Sunlight (AM1.5G) offers 4.9 mA/cm² above the band gap of 2.61 eV, of which a film 500 nm thick on a mirror, with no reflection at its front, absorbs 4.2. With only the radiative loss of a perfect absorber with that gap, a film's efficiency would be 9.0%.", "The remaining notes are on the crystal's structure and ground state.", "The magnetic order is undecided, since the lowest states are too close to rank with confidence."]}, "run_times": {"this_property": ["HSE06 single point with band energies (16 atoms, 32 k-points, bands at 2 k-points, spin-polarised): 95 s on 16 vCPUs (Intel Xeon).", "r²SCAN+U single point with independent-particle optics (16 atoms, 192 k-points, 135 bands, k·p interpolation between the k-points, spin-polarised): 3.7 min on 16 vCPUs (Intel Xeon).", "r²SCAN+U single point with independent-particle optics (16 atoms, 192 k-points, 1 k-point for the optics, 41 empty bands, spin-polarised): 3.0 min on 16 vCPUs (Intel Xeon).", "Together these used 2.2 vCPU-hours."]}}